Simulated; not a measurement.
{"formula": "ScMoMn", "space_group": "Imma", "property": "magnetic ground state among collinear orders", "method": {"name": "r²SCAN", "program": "dft", "known_error": "On metals of V to Ni other than oxides and halides in our tests, it told rightly whether a magnet has a net moment or is an antiferromagnet in 82 of 96, made strong magnets' net moments 14% too large on average, and gave moments to 13 of 22 that have no magnetic order. Its competing phases and elements may have used any of our builds. Put on one zero, their energies agreed within 0.13 meV per atom in nine of ten, but about one magnetic run in fifty ended in another state."}, "notes": ["The moments are spins alone, and a site's is that within a sphere whose radius is about 0.4 of its atom's shortest bond.", "Plain r²SCAN's moments in the antiferromagnetic metals that we tested were about right where the measured ones are large, but 1 to 2 μB too high where those are about 2 μB or less. Plain r²SCAN also gives moments, small or large, to many metals that have no magnetic order."], "caution": "Some of these results are doubtful; see the notes after them.", "values": {"magnetic_order": "antiferromagnetic", "kind_of_order_is_decided_in_this_method": true, "net_moment_μB_per_formula_unit": 0.0, "site_moments_μB": {"Sc": [0.2, -0.2], "Mn": [2.85, -2.85]}, "list_of_orders": [{"order": "the ground state's order (spins opposed in none of the Mn–Mn pairs at 2.72 Å, all at 4.49 Å and none at 5.07 Å)", "energy_meV_per_magnetic_atom": -106}, {"order": "spins opposed in half of the Mn–Mn pairs at 2.72 Å, half at 4.49 Å and none at 5.07 Å", "energy_meV_per_magnetic_atom": -84}, {"order": "spins opposed in all of the Mn–Mn pairs at 2.72 Å, none at 4.49 Å and none at 5.07 Å", "energy_meV_per_magnetic_atom": -68}, {"order": "spins opposed in none of the Mn–Mn pairs at 2.72 Å, half at 4.49 Å and all at 5.07 Å", "energy_meV_per_magnetic_atom": -27}, {"order": "parallel spins on Mn with Mo opposed", "energy_meV_per_magnetic_atom": 0}]}, "structure": {"cell": {"a": 5.336, "b": 5.072, "c": 7.507}, "sites": [["Sc", "4e", 0, 0.25, 0.625], ["Mo", "4a", 0, 0, 0], ["Mn", "4c", 0.25, 0.25, 0.25]], "relaxed_in": "r²SCAN", "starting_structure": "a calculated one from the Alexandria database"}, "ground_state": {"method": "r²SCAN", "program": "dft", "energy_above_hull_meV_per_atom": 51}, "notes_on_the_results": {"notes": ["By their coarse meshes of k-points, the list's energies can be several meV off.", "Spins are parallel out to 2.67 Å, and opposed in all of the Mn–Mn pairs at 4.53 Å and in none at 5.07 Å. The spins form alternating (001) layers, 3.8 Å apart.", "This is the lowest state found from 11 collinear starts. The list's distances and energies, per Mn, are from rougher runs with fewer k-points, on the structure relaxed from parallel spins. With the two compared states relaxed and with the full k-points, this state lies 120 meV per Mn below the state whose large Mn spins are parallel. The list leaves out further states, from −23 up."]}}